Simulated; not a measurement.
{"material": "amorphous Si₆₆Na₃₄ oxide", "nominal_atomic_percent": {"Na": 13.65, "O": 59.84, "Si": 26.51}, "how_its_cells_were_made": "The learned potential PET-MAD-S 1.6 cooled 6 melts of about 102 atoms (starting temperature 3700 to 4400 K) at 80 to 96 K/ps, with its pressure corrected to DFT's, to 45% of their starting temperature, and then to 300 K in a few ps. VASP, in r²SCAN+rVV10 without spin, then relaxed each glass's atoms and volume at 0 K. Springs kept the hot anions from pairing. So fast a quench leaves more disorder than a real glass has, and the composition may really crystallise or unmix.", "cells": 6, "density": {"method": "The volume that VASP's r²SCAN+rVV10 gave after the learned potential's quench.", "known_error": "It was 4% from the measured density (root mean square) in 45 oxide glasses and dense films.", "g_per_cm3": 2.35}, "thermal_conductivity": {"method": "Calculated by the harmonic theory of Allen and Feldman, in r²SCAN+rVV10 without spin, by our plane-wave PAW DFT code. That relaxed each cell's atoms again at its volume, to 0.003 eV/Å, and found its force constants by perturbation theory, at 500 eV and Γ. They were interpolated to 4×4×4 wavevectors, with the long-ranged forces of the Born charges. A mode's diffusivity sums its couplings to the others by the heat flux, and we gave that sum's delta function a Gaussian's standard deviation of 1.3 meV, which is four spacings of the lower half of the modes. The modes have Bose–Einstein statistics, and the structure is frozen at every temperature. Anharmonicity, the long free paths of sound waves, any electrons' heat and a film's interfaces are left out.", "known_error": "It usually reads low, and it failed its check on films. For about 55 bulk oxide glasses at room temperature, it gave a median 0.8 of the measured value, and 0.65 to 1.1 for eight in ten. About a quarter of those were measured as diffusivities, which we multiplied by our own heat capacities. For 19 oxide and nitride films the median was 0.8 too, but that range was 0.5 to 1.6, and it predicted the changes between one laboratory's films no better than assuming none. In–Zn and In–Ga–Zn oxides read 0.45 to 0.75, and no oxide of Hf or Zr could be checked. Other temperatures are nearly unchecked, and the cold values can be much lower still, as Si₃N₄'s was at 100 K.", "numerical_tests": "In tests on three to fourteen oxide cells each, other k-points, a higher cutoff or HSE06 moved the value at 300 K by under 2%. Twice the atoms moved Al₂O₃'s by 2%, and SiO₂'s by −1 ± 8%. VASP's force constants, with our own sum, agreed within 3% in two cells.", "cautions": ["Some of these results are doubtful; see the notes after them."], "at_300_k_w_per_m_k": 0.809, "its_standard_error_over_the_cells": 0.02, "by_cell_at_300_k_w_per_m_k": {"1": 0.851, "2": 0.816, "3": 0.758, "4": 0.758, "5": 0.854, "6": 0.816}, "thermal_diffusivity_at_300_k_mm2_per_s": 0.43, "by_temperature_w_per_m_k": {"100 K": 0.439, "150 K": 0.587, "200 K": 0.686, "250 K": 0.756, "300 K": 0.809, "400 K": 0.882, "500 K": 0.927, "600 K": 0.958}, "notes_on_the_results": {"cautions": ["In cells 4 and 6, some interpolated modes away from Γ are imaginary, and are left out."]}}, "minimum_thermal_conductivity": {"method": "Cahill and Pohl's formula, for comparison, with the speeds of sound from Voigt's averages of VASP's r²SCAN+rVV10 elastic constants. For those a learned potential proposed how the ions follow a strain.", "known_error": "For about 75 oxides and nitrides, the value at 300 K was a median 1.0 times the measured one, and 0.7 to 1.6 for eight in ten. Such cells' Young's moduli average about a fifth under the measured ones, so the speeds are probably a tenth low.", "longitudinal_and_transverse_speeds_km_per_s": [5.02, 3.04], "at_300_k_w_per_m_k": 0.94, "at_high_temperature_w_per_m_k": 1.0}, "thermodynamics": {"method": "Our harmonic sums over the same r²SCAN+rVV10 modes of our DFT code, at constant volume.", "known_error": "They weren't checked against measurements. They leave out anharmonicity, expansion, the glass transition and the configurational entropy.", "heat_capacity_j_per_g_k": {"100 K": 0.337, "150 K": 0.496, "200 K": 0.62, "250 K": 0.72, "300 K": 0.802, "400 K": 0.925, "500 K": 1.01, "600 K": 1.06}, "vibrational_entropy_at_300_k_j_per_k_and_mole_of_atoms": 17.3, "zero_point_energy_mev_per_atom": 91.9}, "vibrations": {"method": "Our sums over the same harmonic r²SCAN+rVV10 modes and Allen–Feldman diffusivities of our DFT code, with the cells pooled. A participation ratio is 1 where all atoms share a mode's energy equally.", "known_error": "They weren't checked against measurements. In four cells of various glasses, VASP's wavenumbers agreed within about 5 cm⁻¹ (root mean square). So small a cell describes the lowest band poorly, and overstates a localised mode's participation ratio.", "columns": ["per cent of the modes", "their mean diffusivity in mm²/s", "per cent of the conductivity at 300 K", "their mean participation ratio at Γ", "per cent of the infrared intensity at Γ, by the Born charges of every cell"], "by_wavenumber_per_cm": {"0 to 100": [8.9, 0.712, 22.5, 0.31, 0.6], "100 to 200": [15.7, 0.542, 29.3, 0.33, 2.1], "200 to 300": [13.6, 0.44, 19.2, 0.4, 2.3], "300 to 400": [12.3, 0.355, 12.5, 0.45, 4.5], "400 to 500": [11.5, 0.309, 8.8, 0.43, 10.8], "500 to 600": [4.5, 0.178, 1.7, 0.33, 2.1], "600 to 700": [4.3, 0.245, 1.8, 0.32, 2.2], "700 to 800": [6.4, 0.217, 1.9, 0.26, 6.1], "800 to 900": [3.2, 0.099, 0.4, 0.16, 4.8], "900 to 1000": [4.3, 0.113, 0.4, 0.11, 23.7], "1000 to 1100": [8.4, 0.192, 1.0, 0.21, 26.4], "1100 to 1200": [6.1, 0.256, 0.7, 0.18, 12.9], "1200 to 1300": [0.7, 0.163, 0.0, 0.05, 1.4]}}, "dielectric_response": {"method": "Perturbation theory in r²SCAN+rVV10 by our DFT code, on a shifted 2×2×2 mesh, with the ions' part from the harmonic modes at Γ. One soft mode can dominate that part in a cell, so these are medians over every cell.", "known_error": "These weren't themselves checked against measurements. In 356 oxide cells both constants were a median 2% above those of a method in VASP, whose static constant erred by about 25% against measured oxides. That one was 1.6 to 1.8 times too high for five of nine films with much La or Zr, and only 0.4 to 0.6 of the four highest measured constants, those of Nb₂O₅, SrTa₂O₆, LaLuO₃ and a bismuth borate.", "electronic_dielectric_constant": 2.2, "static_dielectric_constant": 5.59, "mean_born_charges_e": {"Na": 1.07, "O": -1.6, "Si": 3.05}}, "run_times": ["r²SCAN+rVV10 relaxation, perturbation theory with a field and Allen–Feldman sums in our DFT code, 6 runs (102 atoms): 438 to 614 s each on 16 vCPUs (AMD EPYC)."]}